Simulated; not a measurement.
{"formula": "MnBr2", "space_group": "P-3m1", "property": "relaxed structure and ground state", "method": {"name": "r²SCAN+D3", "program": "dft", "in_general": "The crystal is relaxed with density functional theory in a plane-wave PAW code, using r²SCAN+D3, with spin. That is r²SCAN, a meta-GGA functional, with the D3(BJ) correction for dispersion forces. DFT starts from a learned potential's guess (PET-MAD or PET-OMat) where that lies near the starting structure, and from the starting structure too where the guess goes far. A few collinear magnetic orders are tried wherever a moment survives, and the relaxation keeps the starting symmetry unless such an order lowers it. All this is at 0 K, for perfectly ordered crystals, without zero-point energy, spin–orbit coupling or a Hubbard U. D3 adds an attraction between pairs of atoms, whose strength goes by their elements and their numbers of neighbours. It is used with Becke–Johnson damping and without its three-body term. D4 has one, but its pair terms differ too, since they depend on charges and have other fitted numbers. In the binding between layers, chains or molecules, that difference outweighed the triples in about half of 38 crystals that we compared. For some elements the pairs' strength can change abruptly with the number of neighbours, which put steps of up to 75 meV per atom in the energies of their measured crystals as we scaled the cells. Such steps turned up with Cr, Mn, Fe, Co, Ni, Ge, Mo, Tc, Ru, Pd, In, Sn, W, Re, Tl and Pb, though seldom with some of them."}, "notes": ["The dispersion term of r²SCAN+D3 can change abruptly with an atom's number of neighbours. As we scaled measured crystals' cells, this put steps of up to 75 meV per atom in the energies of some with Mn. We didn't check this crystal or its elements' references for such a step. One could make its cell and energy wrong."], "caution": "Some of these results are doubtful; see the notes after them.", "values": {"volume_Å3_per_atom": 26.56, "density_g_per_cm3": 4.48, "formation_energy_eV_per_atom": -1.254, "band_gap_eV": 3.06, "least_direct_gap_eV": 3.09, "magnetic_order": "antiferromagnetic", "net_spin_moment_μB_per_formula_unit": 0.0, "largest_atomic_spin_moment_μB": 4.49}, "structure": {"cell": {"a": 3.834, "c": 6.257}, "sites": [["Mn", "1a", 0, 0, 0], ["Br", "2d", "1/3", "2/3", 0.2417]], "relaxed_in": "r²SCAN+D3", "starting_structure": "a calculated one from the Materials Project", "before_relaxation": {"space_group": "P-3m1", "cell": {"a": 3.871, "c": 6.483}, "sites": [["Mn", "1a", 0, 0, 0], ["Br", "2d", "1/3", "2/3", 0.2321]]}}, "notes_on_the_results": {"notes": ["Relaxed MnBr₂: space group P-3m1, 3 atoms in the primitive cell, 26.56 Å³ per atom, 4.48 g/cm³", "Neighbours: Mn has 6 Br at 2.68 Å [MnBr₆ octahedron]. Br has 3 Mn at 2.68 Å. The shortest Mn–Mn distance is 3.83 Å.", "The strongest bonds, judged by their lengths, form layers, and the shortest contact between those is Br–Br at 3.92 Å.", "DFT ends in this structure both from the starting structure and from a learned potential's guess.", "Formation energy: −1.254 eV per atom, from antiferromagnetic δ-Mn (space group Im-3m, not its usual form) and solid Br₂ (space group Cmce).", "D3's coefficients for Mn aren't steady in this crystal. As its lengths go from 85% to 102%, their change moves D3's energy by 45 meV per atom, by the program s-dftd3. In our tests of HSE06+D3, crystals in which it moved by over 8 meV per atom typically came out 2% larger in volume than in r²SCAN+rVV10, and others 3% smaller. So this cell and its energy may be false.", "Magnetism: antiferromagnetic, with no net moment. Spins are opposed in 2/3 of the Mn–Mn pairs at 3.83 Å. The moments within atomic spheres, whose radii are about 0.4 of each atom's shortest bond and so grow with it, are Mn ±4.49 μB.", "This is the lowest state found from six collinear starts. On the structure relaxed from parallel spins, rougher runs with fewer k-points give the states these energies in meV per Mn, by the share of Mn–Mn pairs that are opposed: this order (2/3 at 3.84 Å, all at 6.25 Å and 1/3 at 6.66 Å), −4.0; 2/3 at 3.84 Å, none at 6.25 Å and 1/3 at 6.66 Å, −3.9; 2/3 at 3.84 Å, none at 6.25 Å and 2/3 at 6.66 Å, −3.0; 2/3 at 3.84 Å, all at 6.25 Å and 2/3 at 6.66 Å, −2.6; parallel, 0. With each relaxed and with the full k-points, this state lies 4.3 meV per Mn below parallel spins. In the rougher runs, another order has nearly this one's energy, and a gap in r²SCAN+D3 that is about 0.4 eV narrower. The list leaves out further states, from −1.8 up.", "This order shifts atoms by up to 0.01 Å, which is averaged out in the structure above.", "Band gap (r²SCAN+D3): 3.06 eV, indirect. The least direct gap is 3.09 eV. That is in the zone of the magnetic cell, which is 4 times as large as the crystal's primitive cell and folds its bands."], "on_the_method": {"caveats": ["D3's coefficients for Mn aren't steady in this crystal. As its lengths go from 85% to 102%, their change moves D3's energy by 45 meV per atom, by the program s-dftd3. In our tests of HSE06+D3, crystals in which it moved by over 8 meV per atom typically came out 2% larger in volume than in r²SCAN+rVV10, and others 3% smaller. So this cell and its energy may be false.", "D3's coefficients change steeply with this crystal's size, which may have given it a false cell, energy, modulus or magnetic order."]}}, "run_times": {"this_calculation": ["r²SCAN+D3 single point, 10 runs (spin-polarised): from 4 s (3 atoms, 144 k-points) to 9 s (12 atoms, 48 k-points, light settings) on 4 vCPUs, summing to 53 s.", "r²SCAN+D3 relaxation, 4 runs (3 atoms, spin-polarised): from 6 s (144 k-points, 2 steps) to 8 s (576 k-points, 3 steps) on 4 vCPUs (AMD EPYC), summing to 28 s.", "r²SCAN+D3 relaxation, 2 runs (spin-polarised): 8 s (6 atoms, 288 k-points, 6 steps) and 10 s (12 atoms, 144 k-points, 4 steps) on 16 vCPUs (AMD EPYC).", "r²SCAN+D3 single point with band energies, 3 runs (12 atoms, 144 k-points, spin-polarised): from 12 s (bands at 33 k-points) to 18 s (bands at 44 k-points) on 16 vCPUs (AMD EPYC), summing to 43 s.", "s-dftd3, D3 dispersion energies at several volumes (3 atoms): 1 s on 4 vCPUs (Intel Xeon).", "Together these used 22 vCPU-minutes."]}}